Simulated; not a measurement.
{"material": "amorphous Si₀.₈Sc₀.₂O₁.₉ on GaN", "family": "amorphous insulators on GaN and silicon carbide", "design": {"channel": "GaN", "host": "Si", "guest": "Sc", "share": 0.2, "nitrogen": 0}, "what": "one periodic stack of amorphous Si₀.₈Sc₀.₂O₁.₉ and GaN(0001), with two interfaces", "formula": "Ga120Sc8H18N120O85Si32", "method": "Quenched from the melt with the learned potential PET-MAD, and partly relaxed in r²SCAN with the channel's inner planes held. The barriers use this stack's line-up, HSE06 edges for the channel, and dielectric-dependent PBE0 edges for the vibrating glass. The channel is two mirrored halves, whose backs are capped with hydrogen and face each other across a gap.", "check_against_measurements": {"summary": "Barriers for holes were compared with 18 photoemission values from three groups, mostly of simple oxides on GaN. A change of insulator within one group's values was 0.63 eV off, against 1.03 eV for predicting no change, but among the metal oxides alone it was hardly better than predicting no change. Barriers for electrons failed the same check (1.6 eV off, no better than no change), and oxynitrides, the interface's own dipole and the other properties are unchecked.", "properties": {"barrier for holes": {"bar": "missed, with an error in a change of 0.63 eV, where 0.5 was allowed and predicting no change gives 1.03", "least_change_taken_as_resolved": "0.65 eV"}}, "failed": {"barrier for electrons": "an error in a change of 1.63 eV, against a bar of 0.50 and 1.60 for predicting no change"}}, "known_limit": "Against 12 measured cases on GaN and SiC, ten of this method's conduction edges were within about 0.8 eV, as often high as low. MgO's was about 3 eV too low, and that of an oxide of Al and Ti 1.5 eV too high. So a change in the barrier for electrons between insulators was no better than predicting none.", "caveats": ["By our own rule, a cell is partly crystallised if its cations' strongest Bragg peak is over half a perfect crystal's. Glassy ones have 0.15 to 0.4 of it, and some lie between.", "The hybrid's gaps of these glasses can miss those of real films by about 2 eV either way. Silica's is 9.9 eV against a measured 8.9 (Afanas'ev and Stesmans, 2000), and MgO's barriers on GaN are 2.3 eV for holes and 0.1 for electrons, against a measured 1.2 and 2.8 (Supardan and colleagues, 2019)."], "against_photoemission": "This very pair wasn't compared. In the check's SiO₂ on GaN, the barrier for holes is within 0.1 eV of the median of 2 series of measurements (whose values span 1.2 eV). This design may miss by another amount.", "quench_ps": 13.8, "partly_crystallised": false, "strongest_bragg_peak_of_the_cations": 0.265, "barriers_ev": {"electrons": 3.942, "holes": 1.957}, "r2scan_gap_at_one_k_point_ev": 1.909, "largest_force_left_ev_angstrom": 0.123, "structure_from_learned_potential": {"lattice_angstrom": [[9.567, 5.524, 0.0], [-9.567, 5.524, 0.0], [0.0, 0.0, 46.184]], "sites_fractional": [["Ga", 0.9956, 0.4936, 0.6074], ["Ga", 0.1623, 0.8296, 0.6069], ["Ga", 0.9951, 0.9919, 0.6057], ["Ga", 0.1563, 0.3249, 0.6084], ["Ga", 0.3326, 0.6632, 0.6074], ["Ga", 0.3311, 0.1618, 0.6077], ["Ga", 0.4921, 0.4894, 0.6096], ["Ga", 0.6659, 0.8364, 0.607], ["Ga", 0.4993, 0.0015, 0.6057], ["Ga", 0.664, 0.3324, 0.6077], ["Ga", 0.8315, 0.6618, 0.6053], ["Ga", 0.8278, 0.1623, 0.607], ["N", 0.1643, 0.6623, 0.5948], ["N", 0.3295, 0.9943, 0.5932], ["N", 0.1629, 0.1607, 0.5936], ["N", 0.3273, 0.4925, 0.5945], ["N", 0.4973, 0.8323, 0.5928], ["N", 0.4967, 0.3286, 0.5934], ["N", 0.6614, 0.6631, 0.5961], ["N", 0.8311, 0.9984, 0.5928], ["N", 0.6654, 0.1679, 0.5928], ["N", 0.8314, 0.4973, 0.5923], ["N", 0.9973, 0.8258, 0.5915], ["N", 0.9938, 0.3283, 0.5931], ["Ga", 0.1663, 0.6661, 0.5518], ["Ga", 0.3327, 0.9995, 0.5512], ["Ga", 0.1666, 0.1663, 0.5515], ["Ga", 0.3325, 0.4985, 0.552], ["Ga", 0.4994, 0.8332, 0.551], ["Ga", 0.4998, 0.3327, 0.5516], ["Ga", 0.6654, 0.6658, 0.552], ["Ga", 0.8331, 0.0001, 0.5509], ["Ga", 0.667, 0.1676, 0.551], ["Ga", 0.8333, 0.4993, 0.5509], ["Ga", 0.0001, 0.8324, 0.5503], ["Ga", 0.9994, 0.3327, 0.5513], ["N", 0.0, 0.5, 0.5374], ["N", 0.1667, 0.8333, 0.5374], ["N", 0.0, 0.0, 0.5374], ["N", 0.1667, 0.3333, 0.5374], ["N", 0.3333, 0.6667, 0.5374], ["N", 0.3333, 0.1667, 0.5374], ["N", 0.5, 0.5, 0.5374], ["N", 0.6667, 0.8333, 0.5374], ["N", 0.5, 0.0, 0.5374], ["N", 0.6667, 0.3333, 0.5374], ["N", 0.8333, 0.6667, 0.5374], ["N", 0.8333, 0.1667, 0.5374], ["Ga", 0.0, 0.5, 0.495], ["Ga", 0.1667, 0.8333, 0.495], ["Ga", 0.0, 0.0, 0.495], ["Ga", 0.1667, 0.3333, 0.495], ["Ga", 0.3333, 0.6667, 0.495], ["Ga", 0.3333, 0.1667, 0.495], ["Ga", 0.5, 0.5, 0.495], ["Ga", 0.6667, 0.8333, 0.495], ["Ga", 0.5, 0.0, 0.495], ["Ga", 0.6667, 0.3333, 0.495], ["Ga", 0.8333, 0.6667, 0.495], ["Ga", 0.8333, 0.1667, 0.495], ["N", 0.1667, 0.6667, 0.4812], ["N", 0.3333, 1.0, 0.4812], ["N", 0.1667, 0.1667, 0.4812], ["N", 0.3333, 0.5, 0.4812], ["N", 0.5, 0.8333, 0.4812], ["N", 0.5, 0.3333, 0.4812], ["N", 0.6667, 0.6667, 0.4812], ["N", 0.8333, 1.0, 0.4812], ["N", 0.6667, 0.1667, 0.4812], ["N", 0.8333, 0.5, 0.4812], ["N", 0.0, 0.8333, 0.4812], ["N", 1.0, 0.3333, 0.4812], ["Ga", 0.1667, 0.6667, 0.4388], ["Ga", 0.3333, 1.0, 0.4388], ["Ga", 0.1667, 0.1667, 0.4388], ["Ga", 0.3333, 0.5, 0.4388], ["Ga", 0.5, 0.8333, 0.4388], ["Ga", 0.5, 0.3333, 0.4388], ["Ga", 0.6667, 0.6667, 0.4388], ["Ga", 0.8333, 1.0, 0.4388], ["Ga", 0.6667, 0.1667, 0.4388], ["Ga", 0.8333, 0.5, 0.4388], ["Ga", 0.0, 0.8333, 0.4388], ["Ga", 1.0, 0.3333, 0.4388], ["N", 0.0, 0.5, 0.425], ["N", 0.1667, 0.8333, 0.425], ["N", 0.0, 0.0, 0.425], ["N", 0.1667, 0.3333, 0.425], ["N", 0.3333, 0.6667, 0.425], ["N", 0.3333, 0.1667, 0.425], ["N", 0.5, 0.5, 0.425], ["N", 0.6667, 0.8333, 0.425], ["N", 0.5, 0.0, 0.425], ["N", 0.6667, 0.3333, 0.425], ["N", 0.8333, 0.6667, 0.425], ["N", 0.8333, 0.1667, 0.425], ["Ga", 0.0, 0.5, 0.3826], ["Ga", 0.1667, 0.8333, 0.3826], ["Ga", 0.0, 0.0, 0.3826], ["Ga", 0.1667, 0.3333, 0.3826], ["Ga", 0.3333, 0.6667, 0.3826], ["Ga", 0.3333, 0.1667, 0.3826], ["Ga", 0.5, 0.5, 0.3826], ["Ga", 0.6667, 0.8333, 0.3826], ["Ga", 0.5, 0.0, 0.3826], ["Ga", 0.6667, 0.3333, 0.3826], ["Ga", 0.8333, 0.6667, 0.3826], ["Ga", 0.8333, 0.1667, 0.3826], ["N", 0.1667, 0.6667, 0.3687], ["N", 0.3333, 1.0, 0.3687], ["N", 0.1667, 0.1667, 0.3687], ["N", 0.3333, 0.5, 0.3687], ["N", 0.5, 0.8333, 0.3687], ["N", 0.5, 0.3333, 0.3687], ["N", 0.6667, 0.6667, 0.3687], ["N", 0.8333, 1.0, 0.3687], ["N", 0.6667, 0.1667, 0.3687], ["N", 0.8333, 0.5, 0.3687], ["N", 0.0, 0.8333, 0.3687], ["N", 1.0, 0.3333, 0.3687], ["H", 0.3333, 1.0, 0.3466], ["H", 0.1667, 0.1667, 0.3466], ["H", 0.3333, 0.5, 0.3466], ["H", 0.5, 0.8333, 0.3466], ["H", 0.6667, 0.6667, 0.3466], ["H", 0.6667, 0.1667, 0.3466], ["H", 0.8333, 0.5, 0.3466], ["H", 0.0, 0.8333, 0.3466], ["H", 1.0, 0.3333, 0.3466], ["Ga", 0.0014, 0.5034, 0.9987], ["Ga", 0.1713, 0.834, 0.0031], ["Ga", 0.0041, 0.996, 0.0012], ["Ga", 0.1561, 0.317, 0.9994], ["Ga", 0.33, 0.6605, 0.0009], ["Ga", 0.3405, 0.1682, 0.001], ["Ga", 0.4994, 0.4962, 0.0032], ["Ga", 0.668, 0.8294, 0.998], ["Ga", 0.5029, 0.0022, 0.9988], ["Ga", 0.6711, 0.3313, 0.9987], ["Ga", 0.8291, 0.661, 0.0031], ["Ga", 0.8311, 0.163, 0.9987], ["N", 0.166, 0.6614, 0.0153], ["N", 0.3383, 0.0025, 0.0148], ["N", 0.1706, 0.1646, 0.0148], ["N", 0.3253, 0.4892, 0.0128], ["N", 0.4994, 0.8294, 0.0117], ["N", 0.5085, 0.3356, 0.0148], ["N", 0.6642, 0.6658, 0.0157], ["N", 0.8347, 0.9969, 0.0125], ["N", 0.6691, 0.1662, 0.0148], ["N", 0.8363, 0.497, 0.0141], ["N", 0.999, 0.8273, 0.0143], ["N", 0.9994, 0.3335, 0.0117], ["Ga", 0.166, 0.6651, 0.0569], ["Ga", 0.3353, 0.0012, 0.0566], ["Ga", 0.1678, 0.167, 0.0567], ["Ga", 0.3316, 0.4982, 0.0561], ["Ga", 0.5005, 0.8336, 0.0553], ["Ga", 0.5021, 0.3334, 0.0566], ["Ga", 0.6664, 0.6674, 0.0571], ["Ga", 0.8329, 0.9996, 0.0555], ["Ga", 0.6671, 0.167, 0.0561], ["Ga", 0.8335, 0.4984, 0.0563], ["Ga", 0.9999, 0.8327, 0.0568], ["Ga", 0.9996, 0.3336, 0.0554], ["N", 0.0, 0.5, 0.0701], ["N", 0.1667, 0.8333, 0.0701], ["N", 0.0, 0.0, 0.0701], ["N", 0.1667, 0.3333, 0.0701], ["N", 0.3333, 0.6667, 0.0701], ["N", 0.3333, 0.1667, 0.0701], ["N", 0.5, 0.5, 0.0701], ["N", 0.6667, 0.8333, 0.0701], ["N", 0.5, 0.0, 0.0701], ["N", 0.6667, 0.3333, 0.0701], ["N", 0.8333, 0.6667, 0.0701], ["N", 0.8333, 0.1667, 0.0701], ["Ga", 0.0, 0.5, 0.1125], ["Ga", 0.1667, 0.8333, 0.1125], ["Ga", 0.0, 0.0, 0.1125], ["Ga", 0.1667, 0.3333, 0.1125], ["Ga", 0.3333, 0.6667, 0.1125], ["Ga", 0.3333, 0.1667, 0.1125], ["Ga", 0.5, 0.5, 0.1125], ["Ga", 0.6667, 0.8333, 0.1125], ["Ga", 0.5, 0.0, 0.1125], ["Ga", 0.6667, 0.3333, 0.1125], ["Ga", 0.8333, 0.6667, 0.1125], ["Ga", 0.8333, 0.1667, 0.1125], ["N", 0.1667, 0.6667, 0.1263], ["N", 0.3333, 1.0, 0.1263], ["N", 0.1667, 0.1667, 0.1263], ["N", 0.3333, 0.5, 0.1263], ["N", 0.5, 0.8333, 0.1263], ["N", 0.5, 0.3333, 0.1263], ["N", 0.6667, 0.6667, 0.1263], ["N", 0.8333, 1.0, 0.1263], ["N", 0.6667, 0.1667, 0.1263], ["N", 0.8333, 0.5, 0.1263], ["N", 0.0, 0.8333, 0.1263], ["N", 1.0, 0.3333, 0.1263], ["Ga", 0.1667, 0.6667, 0.1687], ["Ga", 0.3333, 1.0, 0.1687], ["Ga", 0.1667, 0.1667, 0.1687], ["Ga", 0.3333, 0.5, 0.1687], ["Ga", 0.5, 0.8333, 0.1687], ["Ga", 0.5, 0.3333, 0.1687], ["Ga", 0.6667, 0.6667, 0.1687], ["Ga", 0.8333, 1.0, 0.1687], ["Ga", 0.6667, 0.1667, 0.1687], ["Ga", 0.8333, 0.5, 0.1687], ["Ga", 0.0, 0.8333, 0.1687], ["Ga", 1.0, 0.3333, 0.1687], ["N", 0.0, 0.5, 0.1826], ["N", 0.1667, 0.8333, 0.1826], ["N", 0.0, 0.0, 0.1826], ["N", 0.1667, 0.3333, 0.1826], ["N", 0.3333, 0.6667, 0.1826], ["N", 0.3333, 0.1667, 0.1826], ["N", 0.5, 0.5, 0.1826], ["N", 0.6667, 0.8333, 0.1826], ["N", 0.5, 0.0, 0.1826], ["N", 0.6667, 0.3333, 0.1826], ["N", 0.8333, 0.6667, 0.1826], ["N", 0.8333, 0.1667, 0.1826], ["Ga", 0.0, 0.5, 0.2249], ["Ga", 0.1667, 0.8333, 0.2249], ["Ga", 0.0, 0.0, 0.2249], ["Ga", 0.1667, 0.3333, 0.2249], ["Ga", 0.3333, 0.6667, 0.2249], ["Ga", 0.3333, 0.1667, 0.2249], ["Ga", 0.5, 0.5, 0.2249], ["Ga", 0.6667, 0.8333, 0.2249], ["Ga", 0.5, 0.0, 0.2249], ["Ga", 0.6667, 0.3333, 0.2249], ["Ga", 0.8333, 0.6667, 0.2249], ["Ga", 0.8333, 0.1667, 0.2249], ["N", 0.1667, 0.6667, 0.2388], ["N", 0.3333, 1.0, 0.2388], ["N", 0.1667, 0.1667, 0.2388], ["N", 0.3333, 0.5, 0.2388], ["N", 0.5, 0.8333, 0.2388], ["N", 0.5, 0.3333, 0.2388], ["N", 0.6667, 0.6667, 0.2388], ["N", 0.8333, 1.0, 0.2388], ["N", 0.6667, 0.1667, 0.2388], ["N", 0.8333, 0.5, 0.2388], ["N", 0.0, 0.8333, 0.2388], ["N", 1.0, 0.3333, 0.2388], ["H", 0.3333, 1.0, 0.2609], ["H", 0.1667, 0.1667, 0.2609], ["H", 0.3333, 0.5, 0.2609], ["H", 0.5, 0.8333, 0.2609], ["H", 0.6667, 0.6667, 0.2609], ["H", 0.6667, 0.1667, 0.2609], ["H", 0.8333, 0.5, 0.2609], ["H", 0.0, 0.8333, 0.2609], ["H", 1.0, 0.3333, 0.2609], ["Si", 0.5284, 0.4637, 0.8969], ["Sc", 0.9486, 0.2252, 0.6775], ["O", 0.0266, 0.106, 0.6895], ["O", 0.5368, 0.6523, 0.6829], ["O", 0.6597, 0.5876, 0.917], ["O", 0.9024, 0.972, 0.7288], ["O", 0.5425, 0.5647, 0.8052], ["O", 0.8613, 0.4547, 0.7503], ["O", 0.2384, 0.7485, 0.9165], ["O", 0.3337, 0.6688, 0.8575], ["Si", 0.655, 0.2017, 0.824], ["Si", 0.3864, 0.1889, 0.93], ["O", 0.574, 0.4786, 0.8644], ["O", 0.9446, 0.7407, 0.9187], ["O", 0.9428, 0.9161, 0.6418], ["O", 0.9482, 0.3276, 0.7111], ["O", 0.7649, 0.1509, 0.8198], ["O", 0.2807, 0.617, 0.9599], ["O", 0.4703, 0.4447, 0.6478], ["Si", 0.1125, 0.8497, 0.8551], ["O", 0.7066, 0.1029, 0.6955], ["Sc", 0.2193, 0.2176, 0.6713], ["O", 0.2229, 0.965, 0.834], ["O", 0.6657, 0.9365, 0.8548], ["O", 0.6438, 0.7917, 0.7392], ["O", 0.2061, 0.0547, 0.6986], ["Si", 0.9854, 0.8148, 0.6583], ["O", 0.5482, 0.4426, 0.7054], ["O", 0.6904, 0.3273, 0.8002], ["Si", 0.4965, 0.7854, 0.7446], ["Si", 0.3094, 0.907, 0.9029], ["O", 0.8685, 0.6491, 0.6476], ["O", 0.9651, 0.4684, 0.6469], ["O", 0.0906, 0.5296, 0.7796], ["O", 0.9934, 0.0104, 0.9121], ["O", 0.7133, 0.3282, 0.9591], ["Sc", 0.3084, 0.0462, 0.7381], ["O", 0.0248, 0.5665, 0.9569], ["O", 0.3557, 0.6712, 0.6466], ["O", 0.4024, 0.2352, 0.8219], ["Si", 0.0968, 0.1174, 0.9384], ["O", 0.2434, 0.7809, 0.7554], ["O", 0.3657, 0.69, 0.7231], ["O", 0.6906, 0.3738, 0.6463], ["O", 0.9658, 0.8277, 0.6921], ["Si", 0.8045, 0.0803, 0.8472], ["O", 0.7685, 0.6081, 0.9651], ["O", 0.4533, 0.7191, 0.7773], ["Si", 0.4315, 0.562, 0.7828], ["O", 0.0483, 0.7572, 0.7892], ["O", 0.2425, 0.1858, 0.9203], ["O", 0.3053, 0.3944, 0.6916], ["Si", 0.0333, 0.979, 0.7096], ["O", 0.8415, 0.487, 0.6944], ["O", 0.2548, 0.7349, 0.8123], ["O", 0.3726, 0.0399, 0.9237], ["O", 0.1337, 0.2726, 0.9557], ["Si", 0.2375, 0.7235, 0.7223], ["Si", 0.0148, 0.8696, 0.7733], ["Sc", 0.4706, 0.8614, 0.8447], ["O", 0.3183, 0.1394, 0.6467], ["O", 0.278, 0.4624, 0.7965], ["Sc", 0.5613, 0.4224, 0.8242], ["O", 0.8555, 0.197, 0.8731], ["O", 0.1042, 0.2783, 0.646], ["O", 0.6363, 0.8646, 0.6463], ["Si", 0.6915, 0.1731, 0.9473], ["O", 0.3202, 0.0301, 0.7807], ["O", 0.1395, 0.8411, 0.6474], ["Si", 0.4931, 0.7494, 0.6659], ["O", 0.6678, 0.2017, 0.7481], ["O", 0.0906, 0.9255, 0.7418], ["O", 0.095, 0.4673, 0.8321], ["O", 0.0622, 0.0084, 0.964], ["O", 0.4944, 0.523, 0.9624], ["O", 0.5169, 0.0356, 0.6457], ["Si", 0.7674, 0.2696, 0.8852], ["Si", 0.9979, 0.8753, 0.8992], ["O", 0.6762, 0.1701, 0.9123], ["Si", 0.7094, 0.3481, 0.7631], ["Sc", 0.3353, 0.9979, 0.6733], ["Si", 0.1566, 0.699, 0.7834], ["O", 0.8131, 0.9969, 0.779], ["O", 0.5102, 0.8809, 0.6843], ["Si", 0.1172, 0.4206, 0.7992], ["O", 0.441, 0.5051, 0.7512], ["O", 0.3978, 0.218, 0.964], ["Si", 0.5988, 0.0856, 0.7224], ["O", 0.0988, 0.6968, 0.8552], ["O", 0.0263, 0.2551, 0.7919], ["Si", 0.1925, 0.6308, 0.8414], ["O", 0.0883, 0.5909, 0.718], ["O", 0.2254, 0.8302, 0.9665], ["O", 0.5334, 0.9465, 0.7427], ["O", 0.6738, 0.269, 0.8565], ["Si", 0.465, 0.4834, 0.6815], ["O", 0.9662, 0.8453, 0.864], ["O", 0.4969, 0.0625, 0.8217], ["O", 0.6073, 0.4094, 0.7588], ["Si", 0.1882, 0.6916, 0.9491], ["Si", 0.6371, 0.0149, 0.6638], ["Si", 0.9337, 0.4597, 0.7188], ["Si", 0.7948, 0.8837, 0.7536], ["Si", 0.9563, 0.0862, 0.7981], ["O", 0.4741, 0.1013, 0.708], ["Si", 0.3525, 0.0769, 0.8131], ["O", 0.3546, 0.2388, 0.7412], ["O", 0.5539, 0.0421, 0.9612], ["O", 0.0506, 0.0123, 0.7915], ["Si", 0.6531, 0.6397, 0.9499], ["O", 0.7889, 0.1272, 0.6467], ["O", 0.8517, 0.4255, 0.8982], ["Sc", 0.8503, 0.5391, 0.9301], ["O", 0.8283, 0.169, 0.9592], ["O", 0.9299, 0.0657, 0.833], ["O", 0.1695, 0.9143, 0.8897], ["O", 0.5066, 0.3176, 0.9116], ["Sc", 0.3091, 0.4585, 0.9408], ["O", 0.4075, 0.9294, 0.8765], ["O", 0.2582, 0.8478, 0.7023], ["O", 0.6779, 0.7903, 0.9589], ["Si", 0.8377, 0.4863, 0.6597], ["O", 0.8462, 0.7827, 0.7685], ["O", 0.3946, 0.4813, 0.9048], ["Si", 0.4805, 0.3935, 0.7377]]}, "structure_after_r2scan": {"lattice_angstrom": [[9.567, 5.524, 0.0], [-9.567, 5.524, 0.0], [0.0, 0.0, 46.184]], "sites_fractional": [["Ga", 0.9977, 0.4972, 0.6077], ["Ga", 0.1644, 0.8334, 0.6074], ["Ga", 0.9968, 0.9961, 0.6057], ["Ga", 0.1583, 0.3292, 0.6084], ["Ga", 0.3351, 0.667, 0.6078], ["Ga", 0.3322, 0.1661, 0.6078], ["Ga", 0.4962, 0.4946, 0.6103], ["Ga", 0.6671, 0.8405, 0.607], ["Ga", 0.5008, 0.0056, 0.6058], ["Ga", 0.6668, 0.3364, 0.608], ["Ga", 0.8339, 0.6662, 0.6056], ["Ga", 0.8299, 0.1663, 0.607], ["N", 0.1663, 0.666, 0.5951], ["N", 0.3308, 0.9982, 0.5936], ["N", 0.1643, 0.1648, 0.5937], ["N", 0.3305, 0.4965, 0.595], ["N", 0.4988, 0.8361, 0.5929], ["N", 0.4991, 0.3328, 0.594], ["N", 0.6642, 0.6679, 0.5961], ["N", 0.8326, 0.002, 0.5929], ["N", 0.6673, 0.1715, 0.5928], ["N", 0.8338, 0.5015, 0.5926], ["N", 0.9995, 0.8297, 0.5918], ["N", 0.9954, 0.3321, 0.5932], ["Ga", 0.1666, 0.6666, 0.552], ["Ga", 0.3328, 0.9999, 0.5513], ["Ga", 0.1668, 0.1669, 0.5516], ["Ga", 0.333, 0.4991, 0.5523], ["Ga", 0.4995, 0.8337, 0.5511], ["Ga", 0.5001, 0.3334, 0.5519], ["Ga", 0.6656, 0.6664, 0.5521], ["Ga", 0.8332, 0.0006, 0.551], ["Ga", 0.6672, 0.1681, 0.5511], ["Ga", 0.8335, 0.4998, 0.551], ["Ga", 0.0003, 0.8328, 0.5504], ["Ga", 0.9995, 0.3332, 0.5513], ["N", 0.0, 0.5, 0.5374], ["N", 0.1667, 0.8333, 0.5374], ["N", 0.0, 0.0, 0.5374], ["N", 0.1667, 0.3333, 0.5374], ["N", 0.3333, 0.6667, 0.5374], ["N", 0.3333, 0.1667, 0.5374], ["N", 0.5, 0.5, 0.5374], ["N", 0.6667, 0.8333, 0.5374], ["N", 0.5, 0.0, 0.5374], ["N", 0.6667, 0.3333, 0.5374], ["N", 0.8333, 0.6667, 0.5374], ["N", 0.8333, 0.1667, 0.5374], ["Ga", 0.0, 0.5, 0.495], ["Ga", 0.1667, 0.8333, 0.495], ["Ga", 0.0, 0.0, 0.495], ["Ga", 0.1667, 0.3333, 0.495], ["Ga", 0.3333, 0.6667, 0.495], ["Ga", 0.3333, 0.1667, 0.495], ["Ga", 0.5, 0.5, 0.495], ["Ga", 0.6667, 0.8333, 0.495], ["Ga", 0.5, 0.0, 0.495], ["Ga", 0.6667, 0.3333, 0.495], ["Ga", 0.8333, 0.6667, 0.495], ["Ga", 0.8333, 0.1667, 0.495], ["N", 0.1667, 0.6667, 0.4812], ["N", 0.3333, 1.0, 0.4812], ["N", 0.1667, 0.1667, 0.4812], ["N", 0.3333, 0.5, 0.4812], ["N", 0.5, 0.8333, 0.4812], ["N", 0.5, 0.3333, 0.4812], ["N", 0.6667, 0.6667, 0.4812], ["N", 0.8333, 1.0, 0.4812], ["N", 0.6667, 0.1667, 0.4812], ["N", 0.8333, 0.5, 0.4812], ["N", 0.0, 0.8333, 0.4812], ["N", 1.0, 0.3333, 0.4812], ["Ga", 0.1667, 0.6667, 0.4388], ["Ga", 0.3333, 1.0, 0.4388], ["Ga", 0.1667, 0.1667, 0.4388], ["Ga", 0.3333, 0.5, 0.4388], ["Ga", 0.5, 0.8333, 0.4388], ["Ga", 0.5, 0.3333, 0.4388], ["Ga", 0.6667, 0.6667, 0.4388], ["Ga", 0.8333, 1.0, 0.4388], ["Ga", 0.6667, 0.1667, 0.4388], ["Ga", 0.8333, 0.5, 0.4388], ["Ga", 0.0, 0.8333, 0.4388], ["Ga", 1.0, 0.3333, 0.4388], ["N", 0.0, 0.5, 0.425], ["N", 0.1667, 0.8333, 0.425], ["N", 0.0, 0.0, 0.425], ["N", 0.1667, 0.3333, 0.425], ["N", 0.3333, 0.6667, 0.425], ["N", 0.3333, 0.1667, 0.425], ["N", 0.5, 0.5, 0.425], ["N", 0.6667, 0.8333, 0.425], ["N", 0.5, 0.0, 0.425], ["N", 0.6667, 0.3333, 0.425], ["N", 0.8333, 0.6667, 0.425], ["N", 0.8333, 0.1667, 0.425], ["Ga", 0.0, 0.5, 0.3826], ["Ga", 0.1667, 0.8333, 0.3826], ["Ga", 0.0, 0.0, 0.3826], ["Ga", 0.1667, 0.3333, 0.3826], ["Ga", 0.3333, 0.6667, 0.3826], ["Ga", 0.3333, 0.1667, 0.3826], ["Ga", 0.5, 0.5, 0.3826], ["Ga", 0.6667, 0.8333, 0.3826], ["Ga", 0.5, 0.0, 0.3826], ["Ga", 0.6667, 0.3333, 0.3826], ["Ga", 0.8333, 0.6667, 0.3826], ["Ga", 0.8333, 0.1667, 0.3826], ["N", 0.1667, 0.6667, 0.3687], ["N", 0.3333, 1.0, 0.3687], ["N", 0.1667, 0.1667, 0.3687], ["N", 0.3333, 0.5, 0.3687], ["N", 0.5, 0.8333, 0.3687], ["N", 0.5, 0.3333, 0.3687], ["N", 0.6667, 0.6667, 0.3687], ["N", 0.8333, 1.0, 0.3687], ["N", 0.6667, 0.1667, 0.3687], ["N", 0.8333, 0.5, 0.3687], ["N", 0.0, 0.8333, 0.3687], ["N", 1.0, 0.3333, 0.3687], ["H", 0.3333, 1.0, 0.3466], ["H", 0.1667, 0.1667, 0.3466], ["H", 0.3333, 0.5, 0.3466], ["H", 0.5, 0.8333, 0.3466], ["H", 0.6667, 0.6667, 0.3466], ["H", 0.6667, 0.1667, 0.3466], ["H", 0.8333, 0.5, 0.3466], ["H", 0.0, 0.8333, 0.3466], ["H", 1.0, 0.3333, 0.3466], ["Ga", 0.0032, 0.508, 0.9986], ["Ga", 0.174, 0.8378, 0.0032], ["Ga", 0.0075, 0.0005, 0.0008], ["Ga", 0.1571, 0.3219, 0.9995], ["Ga", 0.3315, 0.6637, 0.0001], ["Ga", 0.342, 0.1736, 0.001], ["Ga", 0.5004, 0.4993, 0.0025], ["Ga", 0.6701, 0.8339, 0.9981], ["Ga", 0.5025, 0.0048, 0.9985], ["Ga", 0.6725, 0.3347, 0.9989], ["Ga", 0.8295, 0.6639, 0.003], ["Ga", 0.832, 0.1668, 0.9986], ["N", 0.1682, 0.6644, 0.0153], ["N", 0.3399, 0.0078, 0.0148], ["N", 0.172, 0.1692, 0.015], ["N", 0.3272, 0.4932, 0.0127], ["N", 0.5006, 0.8328, 0.0115], ["N", 0.5108, 0.3402, 0.015], ["N", 0.6649, 0.6689, 0.0155], ["N", 0.8376, 0.001, 0.0123], ["N", 0.6697, 0.1687, 0.0148], ["N", 0.8379, 0.5008, 0.0141], ["N", 0.0008, 0.8307, 0.0139], ["N", 0.9998, 0.3371, 0.0119], ["Ga", 0.1663, 0.6653, 0.0568], ["Ga", 0.3357, 0.0021, 0.0565], ["Ga", 0.1679, 0.1676, 0.0567], ["Ga", 0.3317, 0.4986, 0.0559], ["Ga", 0.5005, 0.834, 0.0551], ["Ga", 0.5024, 0.3343, 0.0566], ["Ga", 0.6662, 0.6676, 0.057], ["Ga", 0.8334, 0.0002, 0.0554], ["Ga", 0.667, 0.1672, 0.0561], ["Ga", 0.8337, 0.4989, 0.0562], ["Ga", 1.0, 0.8332, 0.0566], ["Ga", 0.9995, 0.3341, 0.0553], ["N", 0.0, 0.5, 0.0701], ["N", 0.1667, 0.8333, 0.0701], ["N", 0.0, 0.0, 0.0701], ["N", 0.1667, 0.3333, 0.0701], ["N", 0.3333, 0.6667, 0.0701], ["N", 0.3333, 0.1667, 0.0701], ["N", 0.5, 0.5, 0.0701], ["N", 0.6667, 0.8333, 0.0701], ["N", 0.5, 0.0, 0.0701], ["N", 0.6667, 0.3333, 0.0701], ["N", 0.8333, 0.6667, 0.0701], ["N", 0.8333, 0.1667, 0.0701], ["Ga", 0.0, 0.5, 0.1125], ["Ga", 0.1667, 0.8333, 0.1125], ["Ga", 0.0, 0.0, 0.1125], ["Ga", 0.1667, 0.3333, 0.1125], ["Ga", 0.3333, 0.6667, 0.1125], ["Ga", 0.3333, 0.1667, 0.1125], ["Ga", 0.5, 0.5, 0.1125], ["Ga", 0.6667, 0.8333, 0.1125], ["Ga", 0.5, 0.0, 0.1125], ["Ga", 0.6667, 0.3333, 0.1125], ["Ga", 0.8333, 0.6667, 0.1125], ["Ga", 0.8333, 0.1667, 0.1125], ["N", 0.1667, 0.6667, 0.1263], ["N", 0.3333, 1.0, 0.1263], ["N", 0.1667, 0.1667, 0.1263], ["N", 0.3333, 0.5, 0.1263], ["N", 0.5, 0.8333, 0.1263], ["N", 0.5, 0.3333, 0.1263], ["N", 0.6667, 0.6667, 0.1263], ["N", 0.8333, 1.0, 0.1263], ["N", 0.6667, 0.1667, 0.1263], ["N", 0.8333, 0.5, 0.1263], ["N", 0.0, 0.8333, 0.1263], ["N", 1.0, 0.3333, 0.1263], ["Ga", 0.1667, 0.6667, 0.1687], ["Ga", 0.3333, 1.0, 0.1687], ["Ga", 0.1667, 0.1667, 0.1687], ["Ga", 0.3333, 0.5, 0.1687], ["Ga", 0.5, 0.8333, 0.1687], ["Ga", 0.5, 0.3333, 0.1687], ["Ga", 0.6667, 0.6667, 0.1687], ["Ga", 0.8333, 1.0, 0.1687], ["Ga", 0.6667, 0.1667, 0.1687], ["Ga", 0.8333, 0.5, 0.1687], ["Ga", 0.0, 0.8333, 0.1687], ["Ga", 1.0, 0.3333, 0.1687], ["N", 0.0, 0.5, 0.1826], ["N", 0.1667, 0.8333, 0.1826], ["N", 0.0, 0.0, 0.1826], ["N", 0.1667, 0.3333, 0.1826], ["N", 0.3333, 0.6667, 0.1826], ["N", 0.3333, 0.1667, 0.1826], ["N", 0.5, 0.5, 0.1826], ["N", 0.6667, 0.8333, 0.1826], ["N", 0.5, 0.0, 0.1826], ["N", 0.6667, 0.3333, 0.1826], ["N", 0.8333, 0.6667, 0.1826], ["N", 0.8333, 0.1667, 0.1826], ["Ga", 0.0, 0.5, 0.2249], ["Ga", 0.1667, 0.8333, 0.2249], ["Ga", 0.0, 0.0, 0.2249], ["Ga", 0.1667, 0.3333, 0.2249], ["Ga", 0.3333, 0.6667, 0.2249], ["Ga", 0.3333, 0.1667, 0.2249], ["Ga", 0.5, 0.5, 0.2249], ["Ga", 0.6667, 0.8333, 0.2249], ["Ga", 0.5, 0.0, 0.2249], ["Ga", 0.6667, 0.3333, 0.2249], ["Ga", 0.8333, 0.6667, 0.2249], ["Ga", 0.8333, 0.1667, 0.2249], ["N", 0.1667, 0.6667, 0.2388], ["N", 0.3333, 1.0, 0.2388], ["N", 0.1667, 0.1667, 0.2388], ["N", 0.3333, 0.5, 0.2388], ["N", 0.5, 0.8333, 0.2388], ["N", 0.5, 0.3333, 0.2388], ["N", 0.6667, 0.6667, 0.2388], ["N", 0.8333, 1.0, 0.2388], ["N", 0.6667, 0.1667, 0.2388], ["N", 0.8333, 0.5, 0.2388], ["N", 0.0, 0.8333, 0.2388], ["N", 1.0, 0.3333, 0.2388], ["H", 0.3333, 1.0, 0.2609], ["H", 0.1667, 0.1667, 0.2609], ["H", 0.3333, 0.5, 0.2609], ["H", 0.5, 0.8333, 0.2609], ["H", 0.6667, 0.6667, 0.2609], ["H", 0.6667, 0.1667, 0.2609], ["H", 0.8333, 0.5, 0.2609], ["H", 0.0, 0.8333, 0.2609], ["H", 1.0, 0.3333, 0.2609], ["Si", 0.5364, 0.4788, 0.896], ["Sc", 0.9527, 0.2404, 0.6777], ["O", 0.0315, 0.1222, 0.6901], ["O", 0.544, 0.6701, 0.6843], ["O", 0.6647, 0.6006, 0.9167], ["O", 0.9049, 0.9857, 0.7287], ["O", 0.5443, 0.5872, 0.8071], ["O", 0.8668, 0.4739, 0.7507], ["O", 0.2395, 0.7639, 0.9166], ["O", 0.3342, 0.6903, 0.861], ["Si", 0.6561, 0.2143, 0.8249], ["Si", 0.3888, 0.208, 0.9305], ["O", 0.5874, 0.4943, 0.8638], ["O", 0.9467, 0.7571, 0.9195], ["O", 0.949, 0.9265, 0.6422], ["O", 0.9528, 0.3439, 0.7116], ["O", 0.7635, 0.16, 0.8212], ["O", 0.2829, 0.6196, 0.9588], ["O", 0.4892, 0.4657, 0.6491], ["Si", 0.1155, 0.871, 0.8559], ["O", 0.7098, 0.1194, 0.6954], ["Sc", 0.2246, 0.2322, 0.672], ["O", 0.2273, 0.9885, 0.8355], ["O", 0.6667, 0.9494, 0.8569], ["O", 0.6491, 0.8138, 0.7409], ["O", 0.212, 0.0718, 0.6993], ["Si", 0.9906, 0.8256, 0.659], ["O", 0.5591, 0.4663, 0.7079], ["O", 0.6972, 0.3399, 0.8007], ["Si", 0.5024, 0.8084, 0.7461], ["Si", 0.3104, 0.9244, 0.9041], ["O", 0.8746, 0.6589, 0.648], ["O", 0.9701, 0.4769, 0.6474], ["O", 0.0843, 0.5478, 0.7835], ["O", 0.9993, 0.0294, 0.9127], ["O", 0.7144, 0.3341, 0.9595], ["Sc", 0.3153, 0.0635, 0.7384], ["O", 0.0297, 0.5786, 0.9568], ["O", 0.3616, 0.6821, 0.6469], ["O", 0.4132, 0.2553, 0.8213], ["Si", 0.0992, 0.1324, 0.9394], ["O", 0.2443, 0.7918, 0.7578], ["O", 0.3718, 0.7104, 0.7247], ["O", 0.6977, 0.3817, 0.6465], ["O", 0.9743, 0.8433, 0.6928], ["Si", 0.805, 0.0923, 0.8487], ["O", 0.7685, 0.6134, 0.965], ["O", 0.4599, 0.7433, 0.7789], ["Si", 0.4343, 0.585, 0.7844], ["O", 0.056, 0.7834, 0.7917], ["O", 0.2482, 0.2167, 0.9215], ["O", 0.3154, 0.4109, 0.6917], ["Si", 0.0383, 0.9951, 0.7103], ["O", 0.8472, 0.502, 0.6947], ["O", 0.2593, 0.7538, 0.8148], ["O", 0.3651, 0.0544, 0.9257], ["O", 0.1266, 0.2806, 0.9569], ["Si", 0.2419, 0.7416, 0.7244], ["Si", 0.0243, 0.8954, 0.7749], ["Sc", 0.4723, 0.8787, 0.8466], ["O", 0.3186, 0.1497, 0.6469], ["O", 0.2803, 0.49, 0.7981], ["Sc", 0.5712, 0.4441, 0.823], ["O", 0.8587, 0.2113, 0.8742], ["O", 0.1085, 0.2893, 0.6463], ["O", 0.6385, 0.8766, 0.6461], ["Si", 0.6905, 0.1795, 0.9474], ["O", 0.3184, 0.0424, 0.7816], ["O", 0.1446, 0.8505, 0.6481], ["Si", 0.4985, 0.7632, 0.6664], ["O", 0.6681, 0.2251, 0.7472], ["O", 0.097, 0.9469, 0.7429], ["O", 0.0995, 0.4867, 0.8355], ["O", 0.0732, 0.02, 0.9639], ["O", 0.4954, 0.5309, 0.9617], ["O", 0.5192, 0.0468, 0.6456], ["Si", 0.7674, 0.281, 0.886], ["Si", 0.0005, 0.8917, 0.9001], ["O", 0.6747, 0.1798, 0.9126], ["Si", 0.7155, 0.3684, 0.764], ["Sc", 0.3385, 0.0114, 0.6738], ["Si", 0.1582, 0.7182, 0.7862], ["O", 0.8225, 0.0228, 0.7792], ["O", 0.5141, 0.8952, 0.6844], ["Si", 0.119, 0.4419, 0.8023], ["O", 0.4428, 0.5226, 0.7534], ["O", 0.3986, 0.2378, 0.9645], ["Si", 0.6029, 0.1063, 0.722], ["O", 0.098, 0.7166, 0.8562], ["O", 0.0305, 0.277, 0.7951], ["Si", 0.1945, 0.6509, 0.8442], ["O", 0.0942, 0.609, 0.7183], ["O", 0.239, 0.8368, 0.9675], ["O", 0.5365, 0.9689, 0.7429], ["O", 0.6747, 0.2799, 0.8574], ["Si", 0.4764, 0.5015, 0.6828], ["O", 0.9684, 0.8644, 0.8649], ["O", 0.4978, 0.0757, 0.8222], ["O", 0.6162, 0.4355, 0.7621], ["Si", 0.1949, 0.7001, 0.949], ["Si", 0.6405, 0.0283, 0.6639], ["Si", 0.9398, 0.4767, 0.7193], ["Si", 0.8018, 0.9055, 0.7547], ["Si", 0.9614, 0.1075, 0.7997], ["O", 0.4794, 0.121, 0.7069], ["Si", 0.3566, 0.0944, 0.8137], ["O", 0.3684, 0.2584, 0.7424], ["O", 0.5509, 0.0491, 0.9609], ["O", 0.0597, 0.0387, 0.7926], ["Si", 0.6549, 0.6478, 0.9497], ["O", 0.7932, 0.1382, 0.6468], ["O", 0.8527, 0.4369, 0.8989], ["Sc", 0.8564, 0.5542, 0.9303], ["O", 0.8251, 0.1706, 0.9591], ["O", 0.9303, 0.0784, 0.8343], ["O", 0.1709, 0.9321, 0.8908], ["O", 0.5095, 0.3315, 0.9113], ["Sc", 0.3102, 0.4574, 0.9389], ["O", 0.4107, 0.9542, 0.8778], ["O", 0.2652, 0.8705, 0.7056], ["O", 0.6819, 0.7987, 0.959], ["Si", 0.8434, 0.4964, 0.6601], ["O", 0.8554, 0.808, 0.7703], ["O", 0.4036, 0.4989, 0.9035], ["Si", 0.4891, 0.4158, 0.74]]}, "definitions": "The barrier for holes is the channel's valence edge less the insulator's, and that for electrons is the insulator's conduction edge less the channel's. By our own rule, the glass's valence edge passes over one filled level for every 20 anions, which in oxides usually puts it 0.2 to 0.7 eV under the highest, and with nitrogen can put it further. Its conduction edge passes over up to as many empty levels that are spread over fewer than ten atoms.", "run_times": ["r²SCAN and HSE06 on the channel's crystal (4 atoms): 11 s on 16 vCPUs (Intel Xeon).", "melt, quench and vibrations of the glass with PET-MAD, 6 runs (116 atoms): 1,742 to 3,213 s each on 4 vCPUs (AMD EPYC, Intel Xeon).", "r²SCAN relaxation of the glass in the DFT code, 6 runs (116 atoms): 104 to 599 s each on 16 vCPUs (AMD EPYC, Intel Xeon).", "levels of the glass in the DFT code, once with HSE06 and twice with dielectric-dependent PBE0, 6 runs (116 atoms): 260 to 508 s each on 16 vCPUs (AMD EPYC, Intel Xeon).", "melt and quench of the insulator on the channel with PET-MAD, 10 runs (293 atoms): 1,412 to 2,044 s each on 16 vCPUs (AMD EPYC).", "r²SCAN relaxation of the stack in the DFT code, 10 runs (383 atoms): 265 to 794 s each on 16 vCPUs (AMD EPYC, Intel Xeon)."]}